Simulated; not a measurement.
{"formula": "C13H15FN2O3", "space_group": "P-1", "property": "spin–orbit splittings at the band edges", "method": {"name": "r²SCAN with spin–orbit coupling", "program": "dft", "known_error": "In our tests on 11 semiconductors with no atom heavier than tellurium, r²SCAN's split-off energies were typically 5% under the measured ones (in Carrier and Wei, arXiv:cond-mat/0403409), while its gaps are usually too narrow, and its spin splittings have had only one test against measurement (Sakano et al., arXiv:1205.3005)."}, "notes": ["The bands, and so the gap, were made self-consistent with spin–orbit coupling, with no atom moved.", "The crystal has an inversion, which with time reversal keeps every level twofold, so no band's spins are split.", "Coordinates of k are in the reciprocal axes of the conventional cell.", "The remaining notes are on the crystal's structure and ground state.", "In a crystal of molecules, the gap in r²SCAN+rVV10 was typically 35 to 45% narrower than by G₀W₀ in our tests."], "structure": {"cell": {"a": 6.533, "b": 7.855, "c": 12.06, "alpha": 78.7, "beta": 80.45, "gamma": 80.96}, "sites": [["C", "2i", 0.0065, 0.1485, 0.3211], ["C", "2i", 0.038, 0.8804, 0.7818], ["C", "2i", 0.1121, 0.1429, 0.1226], ["C", "2i", 0.1515, 0.3991, 0.824], ["C", "2i", 0.1977, 0.1941, 0.3325], ["C", "2i", 0.2, 0.3587, 0.6179], ["C", "2i", 0.2619, 0.4341, 0.9175], ["C", "2i", 0.3057, 0.1898, 0.1315], ["C", "2i", 0.3025, 0.3893, 0.714], ["C", "2i", 0.3482, 0.212, 0.2371], ["C", "2i", 0.4014, 0.7012, 0.1683], ["C", "2i", 0.5038, 0.7398, 0.264], ["C", "2i", 0.4804, 0.1992, 0.0335], ["H", "2i", 0.0216, 0.5025, 0.8074], ["H", "2i", 0.0795, 0.1207, 0.0418], ["H", "2i", 0.0876, 0.2744, 0.8511], ["H", "2i", 0.0659, 0.4582, 0.6027], ["H", "2i", 0.1875, 0.9172, 0.7885], ["H", "2i", 0.1584, 0.4329, 0.9981], ["H", "2i", 0.2292, 0.2114, 0.4145], ["H", "2i", 0.1467, 0.23, 0.6379], ["H", "2i", 0.2729, 0.8019, 0.1469], ["H", "2i", 0.3131, 0.5643, 0.8928], ["H", "2i", 0.3409, 0.5748, 0.1944], ["H", "2i", 0.3131, 0.3642, 0.54], ["H", "2i", 0.3922, 0.7369, 0.3423], ["H", "2i", 0.4996, 0.2434, 0.2453], ["H", "2i", 0.5504, 0.8713, 0.24], ["O", "2i", 0.1236, 0.8158, 0.4943], ["O", "2i", 0.3121, 0.9294, 0.5853], ["O", "2i", 0.3501, 0.8916, 0.9525], ["N", "2i", 0.1549, 0.8672, 0.5792], ["N", "2i", 0.4455, 0.3054, 0.9343], ["F", "2i", 0.3719, 0.5588, 0.6785]], "relaxed_in": "r²SCAN+rVV10", "starting_structure": "a measured one from the Crystallography Open Database"}, "values": {"r²SCAN_gap_without_the_coupling_eV": 2.47, "r²SCAN_gap_with_the_coupling_eV": 2.47, "valence_top_at": "near k = (0.5, 0.5, 0.08)", "conduction_bottom_at": "zone-boundary point k = (0.5, 0.5, 0.5)", "valence_spin_splitting_meV": 0, "valence_spin_splitting_coefficient_α_eV_Å": 0, "conduction_spin_splitting_meV": 0, "conduction_spin_splitting_coefficient_α_eV_Å": 0}, "ground_state": {"method": "r²SCAN+rVV10", "program": "dft", "energy_above_hull_meV_per_atom": 284, "magnetic_order": "none"}, "notes_on_the_results": {"notes": ["Without the coupling, neither edge is a threefold level that lies clear of the other bands, so no split-off energy is given.", "The remaining notes are on the crystal's structure and ground state.", "Its volume ends 8% smaller than in the measured structure from which it began. The calculation leaves out thermal and zero-point expansion."]}, "run_times": {"this_property": ["r²SCAN single point, 2 runs (68 atoms): 12 s (18 k-points) and 26 s (80 k-points) on 16 vCPUs (Intel Xeon).", "r²SCAN single point with band energies, 2 runs (68 atoms, 18 k-points): 14 s (bands at 53 k-points) and 20 s (bands at 105 k-points) on 16 vCPUs (AMD EPYC).", "r²SCAN+SOC single point with band energies (68 atoms, 18 k-points, with a search for the band edges over many further k-points): 31 s on 16 vCPUs (Intel Xeon).", "Together these used 27 vCPU-minutes."]}}